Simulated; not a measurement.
{"formula": "MgCdTe2", "space_group": "P3m1", "property": "point defect", "of": {"defect": "Al on Mg's site"}, "method": {"name": "HSE06 supercell at one k-point, with the atoms held where r²SCAN+rVV10 left them after a search in PBEsol, and corrected for its size", "program": "VASP 6.6.1, with our DFT code for the band gap and the permittivities, and pydefect 0.10.1 for the correction", "known_error": "Twenty donors' levels were 0.13 eV from measured ones on average, but the eight deeper than 0.1 eV were 0.3 off and the worst 1.2."}, "notes": ["Charges from +1 to −1 were calculated, in a supercell of 48 atoms whose images lie 11.8 Å apart. There, at one mean-value k-point, away from Γ, VASP relaxed twelve defect structures with PBEsol, and then, with r²SCAN+rVV10, the best at each charge that the defect held. A relaxation stops, often at its first step in the second functional, once it is predicted to gain under 4 meV more in the first or 8 meV in the second, and that gain is counted. One that runs out of steps may have up to 50 meV left. The size correction (after Kumagai and Oba) uses a static permittivity of 8.5 to 8.7 by axis.", "Only the nearest neighbours are listed, so longer bonds may be left out.", "A shallow level's depth isn't the hybrid's own, since the model takes its mass and permittivity from the study in r²SCAN.", "The remaining notes are on the crystal's structure and ground state.", "The gap in r²SCAN+rVV10 is typically 20 to 30% too narrow, by our tests.", "With spin–orbit coupling a gap in r²SCAN+rVV10 is usually too narrow, so it needn't be nearer the real one than the gap without."], "caution": "Some of these results are doubtful; see the notes after them.", "values": {"host_band_gap_eV": 2.22, "stable_charges": [1, 0], "transition_levels": [{"charges": "+1/0", "above_valence_band_eV": 2.19, "below_conduction_band_eV": 0.03, "kind": "shallow donor"}]}, "structure": {"cell": {"a": 4.584, "c": 7.483}, "sites": [["Mg", "1a", 0, 0, 0], ["Cd", "1b", "1/3", "2/3", 0.4951], ["Te", "1a", 0, 0, 0.6266], ["Te", "1b", "1/3", "2/3", 0.1175]], "relaxed_in": "r²SCAN+rVV10", "starting_structure": "a calculated one from the Alexandria database"}, "ground_state": {"method": "r²SCAN+rVV10", "program": "our DFT code", "energy_above_hull_meV_per_atom": 4, "magnetic_order": "none"}, "notes_on_the_results": {"notes": ["VASP then ran HSE06 on three of the defect's structures and on the perfect cell, with the atoms held. Those are the states that were stable in r²SCAN or might become so, and the hybrid hasn't tested any other charge. The valence-band top is the perfect cell's highest level, moved by r²SCAN's step from its k-point to the true top, and the gap of 2.2 eV is HSE06's by our DFT code. These values leave out spin–orbit coupling, which narrows the ground state's gap by 0.25 eV.", "As the Fermi level rises through the gap, the defect's charge goes from +1 to 0. (+1/0) is shallow: no deeper state of its electron was found, and a hydrogen-like model with a calculated band mass of 0.15 free-electron masses binds it by roughly 0.029 eV. No negative state was found to be stable in the gap (though the crossing (+1/−1) lies only 0.06 eV inside the conduction band).", "Counting from the valence-band top, the study from r²SCAN+rVV10's energies, in the same gap, has (+1/0) shallow, about 0.029 eV from the conduction-band bottom by a hydrogen-like model.", "At a charge of +1, it has 4 Te at 2.66 Å, where Mg had 4 Te at 2.79 Å.", "Another form of this crystal is 1 meV per atom lower, so this one may be unstable to a distortion that this supercell can't hold."]}, "run_times": {"this_property": ["Our DFT code, r²SCAN single point, 2 runs (4 atoms): 5 s (75 k-points) and 7 s (320 k-points) on 4 vCPUs (AMD EPYC).", "Our DFT code, r²SCAN single point with band energies, 3 runs (4 atoms): from 5 s (75 k-points, bands at 7 k-points) to 9 s (75 k-points, bands at 68 k-points) on 4 vCPUs (AMD EPYC), summing to 22 s.", "Our DFT code, HSE06 single point with band energies (4 atoms, 75 k-points, bands at 1 k-point): 17 s on 16 vCPUs (AMD EPYC).", "Our DFT code, r²SCAN DFPT Γ-point phonons, permittivity and Born charges with their ground state (4 atoms, 144 k-points, further k-points of its own for the field's response): 69 s on 4 vCPUs (AMD EPYC).", "pydefect, finite-size charge corrections, 19 runs: 2 to 3 s each on 4 vCPUs, summing to 42 s.", "Its runs, timed or not, include those on the perfect crystal, and the semilocal search for the defect's structures."]}}